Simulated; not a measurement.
{"formula": "Rb3Ce2ScTe6", "space_group": "C2/m", "property": "band gap", "method": {"name": "HSE06, without phonons or spin–orbit coupling", "program": "dft", "known_error": "We have no test on such magnets, and in our tests on 44 magnetic insulators of 3d metals HSE06 missed the measured gap by 0.7 eV on average."}, "notes": ["Spin–orbit coupling, which is left out, splits a partly filled f shell, and may change this gap markedly.", "Coordinates of k are in the reciprocal axes of the conventional cell.", "The remaining notes are on the crystal's structure and ground state.", "r²SCAN leaves the 4f electron of trivalent Ce at the Fermi level, which can make an insulator a metal. A partly filled 4f shell has several states in r²SCAN, and a calculation can end in one that is up to 0.1 eV per atom above the lowest.", "r²SCAN+rVV10 can choose the wrong magnetic order, or give one to a crystal that really has none."], "structure": {"cell": {"a": 7.887, "b": 13.661, "c": 8.81, "beta": 107.42}, "sites": [["Rb", "2a", 0, 0, 0], ["Rb", "4g", 0, 0.3272, 0], ["Ce", "4h", 0, 0.1659, 0.5], ["Sc", "2d", 0, 0.5, 0.5], ["Te", "4i", 0.2548, 0, 0.7038], ["Te", "8j", 0.2237, 0.3431, 0.7011]], "relaxed_in": "r²SCAN+rVV10", "starting_structure": "a calculated one from the Alexandria database"}, "values": {"band_gap_eV": 2.05, "gap_type": "indirect", "valence_top_at": "Γ", "conduction_bottom_at": "zone-boundary point k = (0, 1, 0)", "least_direct_gap_eV": 2.55, "least_direct_gap_at": "zone-boundary point k = (0.5, 0.5, −0.5)", "band_gap_with_spin_orbit_eV": null}, "ground_state": {"method": "r²SCAN+rVV10", "program": "dft", "energy_above_hull_meV_per_atom": 15, "band_gap_eV": 0.96, "band_gap_with_spin_orbit_eV": 0.91, "magnetic_order": "antiferromagnetic"}, "notes_on_the_results": {"notes": ["HSE06 with spin–orbit coupling isn't set up here for magnets. The change that the coupling makes in r²SCAN+rVV10 would leave a gap of 1.99 eV, but what it does to this partly filled shell there needn't hold in HSE06."]}, "run_times": {"this_property": ["HSE06 single point with band energies (12 atoms, 3×3×3 k-mesh, bands at 6 k-points, spin-polarised): 9.7 min on 16 vCPUs (Intel Xeon)."]}}